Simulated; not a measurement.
{"formula": "UNp5S6", "space_group": "C2/m", "property": "magnetic ground state among collinear orders", "method": {"name": "r²SCAN", "program": "dft", "known_error": "On compounds of Ce, Yb and the actinides in our tests, it told rightly whether a magnet has a net moment or is an antiferromagnet in 29 of 41, and gave moments to 30 of 43 that have no magnetic order."}, "notes": ["The moments are spins alone, and a site's is that within a sphere whose radius is about 0.4 of its atom's shortest bond.", "A label such as Np1 counts that element's sites, in the structure's order.", "The values with spin–orbit coupling rest on a further run, with no atom moved and the spins started along c. All the others leave it out. A small change in an actinide's spin doesn't show that the coupling matters little.", "A partly filled 5f shell has several states in r²SCAN, and a calculation can end in one that is up to 0.1 eV per atom above the lowest, with another gap and another ranking of the magnetic orders. In our tests, r²SCAN's volumes for metals with moments on uranium, plutonium or americium ran from 6% too small to 15% too large.", "The moments on uranium and neptunium are the spins alone, without the orbital moment, which opposes the spin and is usually as large or larger. The real moments on uranium and neptunium, and their order, may be quite different, and in many such metals they vanish.", "DFT can miss strong correlation in the 5f bands of uranium and neptunium, so the real states at the Fermi level may be quite different.", "r²SCAN can give a metal moments that are too large, or that the real one lacks, and can choose the wrong order."], "caution": "Some of these results are doubtful; see the notes after them.", "structure": {"cell": {"a": 6.891, "b": 12.047, "c": 6.895, "beta": 109.86}, "sites": [["U", "2a", 0, 0, 0], ["Np", "2d", 0, 0.5, 0.5], ["Np", "4g", 0, 0.3346, 0], ["Np", "4h", 0, 0.1664, 0.5], ["S", "4i", 0.2494, 0, 0.7492], ["S", "8j", 0.2497, 0.167, 0.2502]], "relaxed_in": "r²SCAN", "starting_structure": "a calculated one from the Alexandria database"}, "values": {"magnetic_order": "antiferromagnetic", "kind_of_order_is_decided_in_this_method": true, "net_moment_μB_per_formula_unit": 0.0, "site_moments_μB": {"U": [2.33, -2.33], "Np1": [3.68, -3.68], "Np2": [3.64, -3.64], "Np3": [3.66, -3.66]}, "with_spin_orbit": {"sizes_of_spin_moments_μB": {"U": 2.13, "Np": 3.47}}, "without_it_on_the_same_k_points": {"sizes_of_spin_moments_μB": {"U": 2.33, "Np": 3.65}}, "list_of_orders": [{"order": "the ground state's order (spins opposed in none of the Np1–U pairs at 3.97 Å, none of the Np2–Np3 pairs at 3.97 Å, half of the Np3–Np3 pairs at 3.98 Å, half of the Np2–Np3 pairs at 3.99 Å, all of the Np3–Np3 pairs at 4.02 Å, all of the Np3–U pairs at 5.64 Å, all of the Np1–Np2 pairs at 5.64 Å and all of the Np1–U pairs at 5.65 Å)", "energy_meV_per_magnetic_atom": -32}, {"order": "spins opposed in all of the Np1–U pairs at 3.97 Å, all of the Np2–Np3 pairs at 3.97 Å, none of the Np3–Np3 pairs at 3.98 Å, all of the Np2–Np3 pairs at 3.99 Å, none of the Np3–Np3 pairs at 4.02 Å, all of the Np3–U pairs at 5.64 Å, all of the Np1–Np2 pairs at 5.64 Å and all of the Np1–U pairs at 5.65 Å", "energy_meV_per_magnetic_atom": -28}, {"order": "spins opposed in all of the Np1–U pairs at 3.97 Å, none of the Np2–Np3 pairs at 3.97 Å, half of the Np3–Np3 pairs at 3.98 Å, half of the Np2–Np3 pairs at 3.99 Å, all of the Np3–Np3 pairs at 4.02 Å, none of the Np3–U pairs at 5.64 Å, all of the Np1–Np2 pairs at 5.64 Å and none of the Np1–U pairs at 5.65 Å", "energy_meV_per_magnetic_atom": -26}, {"order": "Np opposed to U (spins opposed in all of the Np1–U pairs at 3.97 Å, none of the Np2–Np3 pairs at 3.97 Å, none of the Np3–Np3 pairs at 3.98 Å, none of the Np2–Np3 pairs at 3.99 Å, none of the Np3–Np3 pairs at 4.02 Å, all of the Np3–U pairs at 5.64 Å, none of the Np1–Np2 pairs at 5.64 Å and all of the Np1–U pairs at 5.65 Å)", "energy_meV_per_magnetic_atom": 0}]}, "ground_state": {"method": "r²SCAN", "program": "dft", "energy_above_hull_meV_per_atom": 0}, "notes_on_the_results": {"notes": ["By their coarse meshes of k-points, the list's energies can be several meV off.", "Spins are parallel out to 3.96 Å, and opposed in half of the Np2–U pairs at 3.98 Å and in half of the Np1–Np2 pairs at 3.98 Å. The spins form alternating (1 1 −1) layers, 1.7 Å apart. The pairs that S bridges at over 140° are Np–S–Np at 5.64 Å (179 to 180°), all opposed; and Np–S–U at 5.64 Å (180°), all opposed.", "This is the lowest state found from 44 collinear starts. The list's distances and energies, per U or Np atom, are from rougher runs with fewer k-points, on the structure relaxed from parallel spins. With the two compared states relaxed and with the full k-points, this state lies 37 meV per U or Np atom below the state that parallel spins led to. Some spins of a parallel start turned over by themselves, so there is no relaxed parallel state to compare with. The list leaves out further states, from −25 up.", "In its magnetic order, a distortion strains the crystal by up to 1.1% and shifts atoms by up to 0.03 Å, which is averaged out in the structure that is given."]}}